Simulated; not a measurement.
{"formula": "K6BaI8", "space_group": "Fm-3m", "property": "relaxed structure and formation energy", "method": {"name": "r²SCAN+rVV10", "program": "our DFT code"}, "notes": ["A learned potential took the relaxation's first steps, and DFT finished it. No distortion of lower symmetry was looked for, except any that an order of spins or orbitals brings, so the crystal may be unstable against one.", "The values with spin–orbit coupling rest on a further run, with no atom moved. All the others leave it out. In our tests on six compounds, our DFT code and VASP differed by 0.01 eV per atom on average in the coupling's effect on the formation energy.", "The hull is built from a list of measured and predicted phases of these elements, in the same method. Most of those were relaxed by a learned potential and then loosely by DFT, which in a few left the potential's cell as it was.", "A label such as I1 counts that element's sites, in the structure's order.", "The formation energy is relative to bcc K, bcc Ba and solid I₂.", "Our list of phases has no other structure of this formula, so none was compared.", "The gap of a halide in r²SCAN+rVV10 is typically 25 to 35% too narrow, by our tests.", "With spin–orbit coupling a gap in r²SCAN+rVV10 is usually too narrow, so it needn't be nearer the real one than the gap without."], "structure": {"cell": {"a": 14.025}, "sites": [["K", "24d", 0, 0.25, 0.25], ["Ba", "4a", 0, 0, 0], ["I", "8c", 0.25, 0.25, 0.25], ["I", "24e", 0.2449, 0, 0]], "relaxed_in": "r²SCAN+rVV10", "before_relaxation": {"source": "a calculated one from the Alexandria database", "space_group": "Fm-3m", "cell": {"a": 14.378}, "sites": [["K", "24d", 0, 0.25, 0.25], ["Ba", "4a", 0, 0, 0], ["I", "8c", 0.25, 0.25, 0.25], ["I", "24e", 0.2405, 0, 0]]}}, "values": {"formation_energy_eV_per_atom": -1.749, "energy_above_hull_meV_per_atom": 25, "cohesive_energy_eV_per_atom": 3.04, "band_gap_eV": 4.66, "gap_is_direct": true, "least_direct_gap_eV": 4.66, "density_g_per_cm3": 3.34, "volume_Å3_per_atom": 45.98, "magnetic_order": "none", "formation_energy_with_spin_orbit_eV_per_atom": -1.734, "band_gap_with_spin_orbit_eV": 4.34, "least_direct_gap_with_spin_orbit_eV": 4.34, "dimensions_of_bonding": 3, "is_polar": false, "nearest_neighbours_Å": {"Ba–I": 3.43, "K–I": 3.51}, "neighbours": {"K": "6 I at 3.51 Å [KI₆ octahedron]", "Ba": "6 I at 3.43 Å [BaI₆ octahedron]", "I1": "6 K at 3.51 Å", "I2": "1 Ba at 3.43 Å and 4 K at 3.51 Å"}, "lowest_mixture_of_other_formulas": [{"formula": "KI", "space_group": "Fm-3m", "share_of_atoms": 0.8, "formation_energy_eV_per_atom": -1.693, "structure_is_from": "the Materials Project"}, {"formula": "BaI2", "space_group": "Pnma", "share_of_atoms": 0.2, "formation_energy_eV_per_atom": -2.096, "structure_is_from": "the Materials Project"}], "energy_above_that_mixture_meV_per_atom": 25}, "notes_on_the_results": {"notes": ["The relaxed crystal is itself among the listed phases, one from Alexandria.", "No moments survive from a start with parallel spins.", "The band gap is direct, at Γ."], "on_the_method": {"known_error": "On compounds with a large volume per atom in our tests, it missed measured formation enthalpies by 0.06 eV per atom and volumes by 1.7% on average. Its competing phases and elements may have used any of our builds. Put on one zero, their energies agreed within 0.13 meV per atom in nine of ten, but about one magnetic run in fifty ended in another state."}}, "run_times": {"relaxation_and_ground_state": ["The learned potential PET-MAD, first guess at the structure, which DFT may not use (15 atoms): 14 s on 4 vCPUs (AMD EPYC).", "Our DFT code, r²SCAN+rVV10 single point, 2 runs (15 atoms): 8 s (2×2×2 k-mesh) and 11 s (16 k-points, spin-polarised) on 4 vCPUs (AMD EPYC).", "Our DFT code, r²SCAN+rVV10 relaxation (15 atoms, 16 k-points, 6 steps): 21 s on 4 vCPUs (AMD EPYC).", "Our DFT code, r²SCAN+rVV10 relaxation (15 atoms, 4×4×4 k-mesh, 2 steps): 6 s on 16 vCPUs (Intel Xeon).", "Our DFT code, r²SCAN+rVV10 single point with band energies (15 atoms, 16 k-points, bands at 22 k-points): 10 s on 16 vCPUs (Intel Xeon).", "Our DFT code, r²SCAN+rVV10 single point with band energies (15 atoms, 16 k-points, bands at 2 k-points): 7 s on 4 vCPUs (AMD EPYC).", "Our DFT code, r²SCAN+rVV10+SOC single point with band energies, 2 runs (15 atoms, 2×2×2 k-mesh): 7 s (with a search for the band edges over many further k-points) and 15 s (bands at 7 k-points) on 16 vCPUs.", "Together these used 14 vCPU-minutes."]}}